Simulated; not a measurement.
{"formula": "Cr3P", "space_group": "I-4", "property": "magnetic ground state among collinear orders", "method": {"name": "r²SCAN", "program": "dft", "known_error": "On metals of V to Ni other than oxides and halides in our tests, it told rightly whether a magnet has a net moment or is an antiferromagnet in 82 of 96, made strong magnets' net moments 14% too large on average, and gave moments to 13 of 22 that have no magnetic order. Its competing phases and elements may have used one too. Put on one zero, their energies agreed within 0.13 meV per atom in nine of ten, but about one magnetic run in fifty ended in another state."}, "notes": ["The moments are spins alone, and a site's is that within a sphere whose radius is about 0.4 of its atom's shortest bond.", "A label such as Cr1 counts that element's sites, in the structure's order.", "r²SCAN puts the magnetic metals Cr, Fe and Co too low in energy beside many of their compounds, so one that has been made can seem unstable, most of all where that element is among its competing phases.", "r²SCAN can give a metal moments that are too large, or that the real one lacks, and can choose the wrong order.", "r²SCAN's large moments on Cr made several metals' volumes over 5% too large in our tests."], "caution": "Some of these results are doubtful; see the notes after them.", "values": {"magnetic_order": "antiferromagnetic", "kind_of_order_is_decided_in_this_method": true, "net_moment_μB_per_formula_unit": 0.0, "site_moments_μB": {"Cr1": [2.39, -2.39, 0.62, -0.62], "Cr2": [2.78, -2.78, 2.72, -2.72], "Cr3": [2.69, -2.69, 2.57, -2.57], "P": [0.08, -0.08, 0.02, -0.02]}, "list_of_orders": [{"order": "the ground state's order (spins opposed in all of the Cr2–Cr2 pairs at 2.52 Å, all of the Cr2–Cr3 pairs at 2.54 Å, all of the Cr1–Cr3 pairs at 2.58 Å and half at 2.73 Å)", "energy_meV_per_magnetic_atom": -344}, {"order": "spins opposed in all of the Cr2–Cr2 pairs at 2.52 Å, all of the Cr2–Cr3 pairs at 2.54 Å, half of the Cr1–Cr3 pairs at 2.58 Å and all at 2.73 Å", "energy_meV_per_magnetic_atom": -315}, {"order": "spins opposed in all of the Cr2–Cr2 pairs at 2.52 Å, all of the Cr2–Cr3 pairs at 2.54 Å, 3/4 of the Cr1–Cr3 pairs at 2.58 Å and 3/4 at 2.73 Å", "energy_meV_per_magnetic_atom": -282}, {"order": "parallel spins (0.5 to 1.7 μB on Cr)", "energy_meV_per_magnetic_atom": 0}]}, "structure": {"cell": {"a": 9.484, "c": 4.594}, "sites": [["Cr", "8g", 0.0325, 0.1378, 0.259], ["Cr", "8g", 0.0782, 0.6071, 0.4944], ["Cr", "8g", 0.1666, 0.7157, 0.0235], ["P", "8g", 0.0482, 0.2027, 0.7572]], "relaxed_in": "r²SCAN", "starting_structure": "a calculated one from the Materials Project"}, "ground_state": {"method": "r²SCAN", "program": "dft", "energy_above_hull_meV_per_atom": 49}, "notes_on_the_results": {"notes": ["By their coarse meshes of k-points, the list's energies can be several meV off.", "Spins are opposed in all of the Cr2–Cr2 pairs at 2.52 Å and in all of the Cr2–Cr3 pairs at 2.54 Å.", "This is the lowest state found from 92 collinear starts. The list's distances and energies, per Cr, are from rougher runs with fewer k-points, on one structure close to the final one. With the two compared states relaxed and with the full k-points, this state lies 146 meV per Cr below the state without moments. The list leaves out further states, from −249 up.", "By our own fit to the orders' energies, the couplings compete. So a non-collinear order, which this search leaves out, may be lower.", "In its magnetic order, a distortion shifts atoms by up to 0.04 Å, which is averaged out in the structure that is given."]}}